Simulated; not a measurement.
{"formula": "Ba4FeTi2O10", "space_group": "Cmce", "property": "infrared spectrum", "method": {"name": "r²SCAN+U (U = 2.5 eV on Fe and 1.4 eV on Ti), from the harmonic vibrations at Γ and the Born charges, with those charges from Berry phases, and with the electronic permittivity in HSE06", "program": "dft", "known_error": "In our tests of r²SCAN on 200 measured infrared and Raman lines of 41 crystals, half of the frequencies were within 1.6% and nine in ten within 7%, soft ones worst, but no intensity was compared with a measurement; none of those tests was on a magnet."}, "notes": ["In our tests HSE06's electronic permittivity was 5% below the measured one in MnO, and 7 to 25% below PBEsol+U's in four oxides.", "By symmetry, the optical modes are 14Ag + 10B1g + 9B2g + 15B3g, seen in Raman spectra alone; 16B1u + 15B2u + 10B3u, seen in infrared spectra alone; and 10Au, seen in neither.", "Only a few kinds of bond are examined in naming a mode's motion, so it may also stretch others.", "The lines are at their harmonic, transverse frequencies. Stability away from Γ wasn't calculated. Intensities are areas, averaged over directions and for a mole of the formula as it's written. A relative one has the largest as 100, and is null where symmetry forbids the line. Brackets give the direction of the field that is absorbed. Only the main shares of the kinetic energy are given.", "The remaining notes are on the crystal's structure and ground state.", "In our tests on oxides, the gap in r²SCAN with a U missed measured ones by 0.5 eV on average, and was about as often too wide as too narrow.", "r²SCAN+U can choose the wrong magnetic order, or give one to a crystal that really has none."], "caution": "Some of these results are doubtful; see the notes after them.", "values": {"infrared_active_lines": 41, "strongest_line_cm-1": 277, "its_intensity_km_per_mol": 3007, "total_intensity_km_per_mol": 17742, "highest_polar_longitudinal_frequency_cm-1": 803, "lines": [{"frequency_cm-1": 57, "symmetry": "Ag", "relative_intensity": null, "raman_active": true, "kinetic_energy": "Ba 84%, O 16%"}, {"frequency_cm-1": 58, "symmetry": "B1u (∥ c)", "relative_intensity": 7, "raman_active": false, "kinetic_energy": "Ba 59%, O 28%"}, {"frequency_cm-1": 65, "symmetry": "B2u (∥ b)", "relative_intensity": 0, "raman_active": false, "kinetic_energy": "Ba 96%"}, {"frequency_cm-1": 66, "symmetry": "B1u (∥ c)", "relative_intensity": 0, "raman_active": false, "kinetic_energy": "Ba 90%"}, {"frequency_cm-1": 66, "symmetry": "B1g", "relative_intensity": null, "raman_active": true, "kinetic_energy": "Ba 70%, O 16%"}, {"frequency_cm-1": 69, "symmetry": "Au", "relative_intensity": null, "raman_active": false, "kinetic_energy": "Ba 88%"}, {"frequency_cm-1": 76, "symmetry": "Ag", "relative_intensity": null, "raman_active": true, "kinetic_energy": "Ba 84%"}, {"frequency_cm-1": 79, "symmetry": "B3g", "relative_intensity": null, "raman_active": true, "kinetic_energy": "Ba 96%"}, {"frequency_cm-1": 89, "symmetry": "B2u (∥ b)", "relative_intensity": 0, "raman_active": false, "kinetic_energy": "Ba 95%"}, {"frequency_cm-1": 91, "symmetry": "B3g", "relative_intensity": null, "raman_active": true, "kinetic_energy": "Ba 97%"}, {"frequency_cm-1": 95, "symmetry": "B2g", "relative_intensity": null, "raman_active": true, "kinetic_energy": "Ba 98%"}, {"frequency_cm-1": 96, "symmetry": "B1u (∥ c)", "relative_intensity": 4, "raman_active": false, "kinetic_energy": "Ba 68%, O 17%"}, {"frequency_cm-1": 96, "symmetry": "B3u (∥ a)", "relative_intensity": 4, "raman_active": false, "kinetic_energy": "Ba 93%"}, {"frequency_cm-1": 107, "symmetry": "Au", "relative_intensity": null, "raman_active": false, "kinetic_energy": "Ba 88%"}, {"frequency_cm-1": 107, "symmetry": "B1g", "relative_intensity": null, "raman_active": true, "kinetic_energy": "Ba 97%"}, {"frequency_cm-1": 109, "symmetry": "Ag", "relative_intensity": null, "raman_active": true, "kinetic_energy": "Ba 96%"}, {"frequency_cm-1": 112, "symmetry": "B3g", "relative_intensity": null, "raman_active": true, "kinetic_energy": "Ba 96%"}, {"frequency_cm-1": 113, "symmetry": "B2g", "relative_intensity": null, "raman_active": true, "kinetic_energy": "Ba 84%, O 16%"}, {"frequency_cm-1": 116, "symmetry": "B3g", "relative_intensity": null, "raman_active": true, "kinetic_energy": "Ba 92%"}, {"frequency_cm-1": 126, "symmetry": "B2u (∥ b)", "relative_intensity": 2, "raman_active": false, "kinetic_energy": "Ba 57%, O 34%"}, {"frequency_cm-1": 126, "symmetry": "Ag", "relative_intensity": null, "raman_active": true, "kinetic_energy": "Ba 79%, O 19%"}, {"frequency_cm-1": 127, "symmetry": "B1g", "relative_intensity": null, "raman_active": true, "kinetic_energy": "O 62%, Ba 26%"}, {"frequency_cm-1": 127, "symmetry": "B1u (∥ c)", "relative_intensity": 8, "raman_active": false, "kinetic_energy": "Ba 91%"}, {"frequency_cm-1": 136, "symmetry": "B3u (∥ a)", "relative_intensity": 19, "raman_active": false, "kinetic_energy": "O 63%, Ba 24%"}, {"frequency_cm-1": 140, "symmetry": "B2u (∥ b)", "relative_intensity": 2, "raman_active": false, "kinetic_energy": "O 57%, Ba 38%"}, {"frequency_cm-1": 144, "symmetry": "Ag", "relative_intensity": null, "raman_active": true, "kinetic_energy": "O 54%, Ba 42%"}, {"frequency_cm-1": 148, "symmetry": "B2g", "relative_intensity": null, "raman_active": true, "kinetic_energy": "O 79%, Ba 16%"}, {"frequency_cm-1": 149, "symmetry": "B2u (∥ b)", "relative_intensity": 19, "raman_active": false, "kinetic_energy": "Ba 38%, O 32%, Ti 17%"}, {"frequency_cm-1": 152, "symmetry": "Au", "relative_intensity": null, "raman_active": false, "kinetic_energy": "O 93%"}, {"frequency_cm-1": 157, "symmetry": "B3u (∥ a)", "relative_intensity": 18, "raman_active": false, "kinetic_energy": "O 62%, Fe 22%, Ba 16%"}, {"frequency_cm-1": 158, "symmetry": "B1u (∥ c)", "relative_intensity": 10, "raman_active": false, "kinetic_energy": "O 46%, Fe 34%, Ba 20%"}, {"frequency_cm-1": 165, "symmetry": "B3g", "relative_intensity": null, "raman_active": true, "kinetic_energy": "O 60%, Ti 28%"}, {"frequency_cm-1": 166, "symmetry": "Au", "relative_intensity": null, "raman_active": false, "kinetic_energy": "O 46%, Fe 35%, Ba 18%"}, {"frequency_cm-1": 169, "symmetry": "B1g", "relative_intensity": null, "raman_active": true, "kinetic_energy": "O 91%"}, {"frequency_cm-1": 180, "symmetry": "B2u (∥ b)", "relative_intensity": 16, "raman_active": false, "kinetic_energy": "Fe 46%, O 36%"}, {"frequency_cm-1": 199, "symmetry": "Ag", "relative_intensity": null, "raman_active": true, "kinetic_energy": "O 47%, Ti 41%"}, {"frequency_cm-1": 199, "symmetry": "B3u (∥ a)", "relative_intensity": 3, "raman_active": false, "kinetic_energy": "O 65%, Ti 17%, Fe 17%"}, {"frequency_cm-1": 212, "symmetry": "B3g", "relative_intensity": null, "raman_active": true, "kinetic_energy": "O 68%, Ti 28%"}, {"frequency_cm-1": 218, "symmetry": "B2g", "relative_intensity": null, "raman_active": true, "kinetic_energy": "O 98%"}, {"frequency_cm-1": 221, "symmetry": "B1u (∥ c)", "relative_intensity": 2, "raman_active": false, "kinetic_energy": "Ti 47%, O 37%"}, {"frequency_cm-1": 224, "symmetry": "B1g", "relative_intensity": null, "raman_active": true, "kinetic_energy": "O 99%"}, {"frequency_cm-1": 230, "symmetry": "B1u (∥ c)", "relative_intensity": 2, "raman_active": false, "kinetic_energy": "O 65%, Ti 23%"}, {"frequency_cm-1": 237, "symmetry": "B3g", "relative_intensity": null, "raman_active": true, "kinetic_energy": "Ti 50%, O 47%"}, {"frequency_cm-1": 243, "symmetry": "B3u (∥ a)", "relative_intensity": 21, "raman_active": false, "kinetic_energy": "O 52%, Ti 44%"}, {"frequency_cm-1": 263, "symmetry": "Ag", "relative_intensity": null, "raman_active": true, "kinetic_energy": "O 90%"}, {"frequency_cm-1": 275, "symmetry": "B1g", "relative_intensity": null, "raman_active": true, "kinetic_energy": "O 58%, Ti 39%"}, {"frequency_cm-1": 276, "symmetry": "B2g", "relative_intensity": null, "raman_active": true, "kinetic_energy": "O 95%"}, {"frequency_cm-1": 277, "symmetry": "B1u (∥ c)", "relative_intensity": 100, "raman_active": false, "kinetic_energy": "Ti 49%, O 49%"}, {"frequency_cm-1": 278, "symmetry": "Au", "relative_intensity": null, "raman_active": false, "kinetic_energy": "O 93%"}, {"frequency_cm-1": 281, "symmetry": "B3u (∥ a)", "relative_intensity": 0, "raman_active": false, "kinetic_energy": "O 95%"}, {"frequency_cm-1": 286, "symmetry": "B2u (∥ b)", "relative_intensity": 0, "raman_active": false, "kinetic_energy": "O 41%, Ti 40%, Fe 16%"}, {"frequency_cm-1": 301, "symmetry": "B1g", "relative_intensity": null, "raman_active": true, "kinetic_energy": "O 76%, Ti 23%", "motion": "stretches Ti–O"}, {"frequency_cm-1": 303, "symmetry": "B3g", "relative_intensity": null, "raman_active": true, "kinetic_energy": "O 88%"}, {"frequency_cm-1": 313, "symmetry": "Au", "relative_intensity": null, "raman_active": false, "kinetic_energy": "O 88%"}, {"frequency_cm-1": 331, "symmetry": "B1u (∥ c)", "relative_intensity": 1, "raman_active": false, "kinetic_energy": "O 81%, Fe 15%"}, {"frequency_cm-1": 334, "symmetry": "B2g", "relative_intensity": null, "raman_active": true, "kinetic_energy": "O 100%"}, {"frequency_cm-1": 340, "symmetry": "Ag", "relative_intensity": null, "raman_active": true, "kinetic_energy": "O 67%, Ti 32%"}, {"frequency_cm-1": 341, "symmetry": "B2u (∥ b)", "relative_intensity": 0, "raman_active": false, "kinetic_energy": "O 84%"}, {"frequency_cm-1": 357, "symmetry": "Au", "relative_intensity": null, "raman_active": false, "kinetic_energy": "O 46%, Ti 45%"}, {"frequency_cm-1": 377, "symmetry": "B3g", "relative_intensity": null, "raman_active": true, "kinetic_energy": "O 79%, Ti 20%"}, {"frequency_cm-1": 383, "symmetry": "B3u (∥ a)", "relative_intensity": 10, "raman_active": false, "kinetic_energy": "O 87%"}, {"frequency_cm-1": 384, "symmetry": "Ag", "relative_intensity": null, "raman_active": true, "kinetic_energy": "O 61%, Ti 37%"}, {"frequency_cm-1": 385, "symmetry": "B2u (∥ b)", "relative_intensity": 21, "raman_active": false, "kinetic_energy": "O 43%, Ti 38%, Fe 18%"}, {"frequency_cm-1": 401, "symmetry": "B2g", "relative_intensity": null, "raman_active": true, "kinetic_energy": "Ti 64%, O 35%", "motion": "stretches Ti–O"}, {"frequency_cm-1": 407, "symmetry": "Au", "relative_intensity": null, "raman_active": false, "kinetic_energy": "O 87%"}, {"frequency_cm-1": 408, "symmetry": "B1u (∥ c)", "relative_intensity": 0, "raman_active": false, "kinetic_energy": "O 83%"}, {"frequency_cm-1": 419, "symmetry": "B3u (∥ a)", "relative_intensity": 1, "raman_active": false, "kinetic_energy": "O 99%"}, {"frequency_cm-1": 421, "symmetry": "Au", "relative_intensity": null, "raman_active": false, "kinetic_energy": "O 82%, Ti 16%"}, {"frequency_cm-1": 422, "symmetry": "B1g", "relative_intensity": null, "raman_active": true, "kinetic_energy": "O 100%"}, {"frequency_cm-1": 425, "symmetry": "B2u (∥ b)", "relative_intensity": 0, "raman_active": false, "kinetic_energy": "O 89%"}, {"frequency_cm-1": 428, "symmetry": "B2g", "relative_intensity": null, "raman_active": true, "kinetic_energy": "O 87%"}, {"frequency_cm-1": 429, "symmetry": "B3g", "relative_intensity": null, "raman_active": true, "kinetic_energy": "O 95%"}, {"frequency_cm-1": 438, "symmetry": "Ag", "relative_intensity": null, "raman_active": true, "kinetic_energy": "O 92%"}, {"frequency_cm-1": 445, "symmetry": "B3g", "relative_intensity": null, "raman_active": true, "kinetic_energy": "O 96%"}, {"frequency_cm-1": 455, "symmetry": "B1u (∥ c)", "relative_intensity": 2, "raman_active": false, "kinetic_energy": "O 69%, Fe 29%"}, {"frequency_cm-1": 463, "symmetry": "B2u (∥ b)", "relative_intensity": 4, "raman_active": false, "kinetic_energy": "O 67%, Fe 19%"}, {"frequency_cm-1": 464, "symmetry": "B1u (∥ c)", "relative_intensity": 25, "raman_active": false, "kinetic_energy": "O 82%, Fe 17%"}, {"frequency_cm-1": 475, "symmetry": "B1g", "relative_intensity": null, "raman_active": true, "kinetic_energy": "O 98%", "motion": "stretches Fe–O"}, {"frequency_cm-1": 483, "symmetry": "B2g", "relative_intensity": null, "raman_active": true, "kinetic_energy": "O 90%", "motion": "stretches Fe–O"}, {"frequency_cm-1": 483, "symmetry": "Ag", "relative_intensity": null, "raman_active": true, "kinetic_energy": "O 88%"}, {"frequency_cm-1": 506, "symmetry": "B1u (∥ c)", "relative_intensity": 39, "raman_active": false, "kinetic_energy": "O 62%, Fe 35%", "motion": "stretches Fe–O"}, {"frequency_cm-1": 508, "symmetry": "B2u (∥ b)", "relative_intensity": 58, "raman_active": false, "kinetic_energy": "O 64%, Fe 26%", "motion": "stretches Fe–O"}, {"frequency_cm-1": 517, "symmetry": "B3u (∥ a)", "relative_intensity": 93, "raman_active": false, "kinetic_energy": "O 61%, Fe 32%", "motion": "stretches Fe–O and Ti–O"}, {"frequency_cm-1": 537, "symmetry": "Au", "relative_intensity": null, "raman_active": false, "kinetic_energy": "O 52%, Fe 34%", "motion": "stretches Fe–O"}, {"frequency_cm-1": 542, "symmetry": "Ag", "relative_intensity": null, "raman_active": true, "kinetic_energy": "O 75%, Ti 25%", "motion": "stretches Ti–O"}, {"frequency_cm-1": 544, "symmetry": "B3g", "relative_intensity": null, "raman_active": true, "kinetic_energy": "O 83%, Ti 17%", "motion": "stretches Ti–O"}, {"frequency_cm-1": 552, "symmetry": "B1g", "relative_intensity": null, "raman_active": true, "kinetic_energy": "O 98%", "motion": "stretches Ti–O"}, {"frequency_cm-1": 555, "symmetry": "B1u (∥ c)", "relative_intensity": 0, "raman_active": false, "kinetic_energy": "O 79%", "motion": "stretches Fe–O"}, {"frequency_cm-1": 556, "symmetry": "B3u (∥ a)", "relative_intensity": 15, "raman_active": false, "kinetic_energy": "O 94%", "motion": "stretches Ti–O"}, {"frequency_cm-1": 559, "symmetry": "B2u (∥ b)", "relative_intensity": 0, "raman_active": false, "kinetic_energy": "O 78%", "motion": "stretches Fe–O"}, {"frequency_cm-1": 592, "symmetry": "Ag", "relative_intensity": null, "raman_active": true, "kinetic_energy": "O 97%", "motion": "stretches Fe–O"}, {"frequency_cm-1": 596, "symmetry": "B3g", "relative_intensity": null, "raman_active": true, "kinetic_energy": "O 98%", "motion": "stretches Fe–O"}, {"frequency_cm-1": 610, "symmetry": "B2u (∥ b)", "relative_intensity": 4, "raman_active": false, "kinetic_energy": "O 69%, Fe 19%", "motion": "stretches Fe–O and Ti–O"}, {"frequency_cm-1": 649, "symmetry": "B1u (∥ c)", "relative_intensity": 7, "raman_active": false, "kinetic_energy": "O 78%, Ti 22%", "motion": "stretches Ti–O"}, {"frequency_cm-1": 665, "symmetry": "B3g", "relative_intensity": null, "raman_active": true, "kinetic_energy": "O 78%, Ti 22%", "motion": "stretches Ti–O"}, {"frequency_cm-1": 709, "symmetry": "B2u (∥ b)", "relative_intensity": 55, "raman_active": false, "kinetic_energy": "O 81%, Ti 17%", "motion": "stretches Ti–O"}, {"frequency_cm-1": 711, "symmetry": "Ag", "relative_intensity": null, "raman_active": true, "kinetic_energy": "O 84%, Ti 16%", "motion": "stretches Ti–O"}, {"frequency_cm-1": 776, "symmetry": "B1u (∥ c)", "relative_intensity": 13, "raman_active": false, "kinetic_energy": "O 95%", "motion": "stretches Ti–O"}, {"frequency_cm-1": 797, "symmetry": "B3g", "relative_intensity": null, "raman_active": true, "kinetic_energy": "O 95%", "motion": "stretches Ti–O"}]}, "structure": {"cell": {"a": 5.778, "b": 13.341, "c": 12.882}, "sites": [["Ba", "8f", 0, 0.034, 0.362], ["Ba", "8f", 0, 0.2379, 0.1013], ["Fe", "4a", 0, 0, 0], ["Ti", "8f", 0, 0.1318, 0.8476], ["O", "8e", 0.25, 0.3815, 0.25], ["O", "8f", 0, 0.036, 0.1402], ["O", "8f", 0, 0.2336, 0.3577], ["O", "16g", 0.221, 0.1026, 0.9651]], "relaxed_in": "r²SCAN+U (U = 2.5 eV on Fe and 1.4 eV on Ti)", "starting_structure": "a guess, made by putting other elements into another crystal's structure, and relaxing or resizing it with learned potentials"}, "ground_state": {"method": "r²SCAN+U", "program": "dft", "energy_above_hull_meV_per_atom": 8, "magnetic_order": "ferromagnetic", "kind_of_order_is_decided_in_this_method": false}, "notes_on_the_results": {"notes": ["The second strongest line, at 517 cm⁻¹, is 93% as strong as the strongest, so a small error could make them change places.", "The Born charges, as means over directions and each element's atoms, are 2.87 for Ba, 2.98 for Fe, 5.07 for Ti and −2.46 for O. A line's dipole needn't follow from the mean Born charges, since their principal values run from 2.13 to 3.74 for Ba, from 2.04 to 4.12 for Fe, from 4.17 to 6.07 for Ti and from −5.56 to −1.35 for O.", "The remaining notes are on the crystal's structure and ground state.", "The magnetic order is undecided, since the lowest states are too close to rank with confidence.", "The gap depends on the order: in r²SCAN+U and on the same k-points, another state, with opposed spins and no net moment, has a gap that is 0.11 eV wider."]}, "run_times": {"this_property": ["r²SCAN+U finite-difference Γ-point phonons with their ground state (34 atoms, 40 k-points, spin-polarised): 36 min on 16 vCPUs (Intel Xeon).", "r²SCAN+U single point with Berry-phase polarisation, 32 runs (34 atoms, 75 k-points, spin-polarised): 40 s to 4.0 min each on 16 vCPUs, summing to 70 min.", "HSE06 single point (34 atoms, 12 k-points, spin-polarised): 11 min on 16 vCPUs (Intel Xeon).", "HSE06 DFPT permittivity and Born charges with their ground state (34 atoms, 12 k-points, spin-polarised): 44 min on 32 vCPUs (Intel Xeon).", "Together these used 55 vCPU-hours."]}}